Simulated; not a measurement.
{"formula": "CoAl", "space_group": "Pm-3m", "property": "relaxed structure and ground state", "method": {"name": "LDA", "program": "dft", "in_general": "The crystal is relaxed with density functional theory in a plane-wave PAW code, using LDA, the local density approximation, with spin. DFT starts from a learned potential's guess (PET-MAD or PET-OMat) where that lies near the starting structure, and from the starting structure too where the guess goes far. A few collinear magnetic orders are tried wherever a moment survives, and the relaxation keeps the starting symmetry unless such an order lowers it. All this is at 0 K, for perfectly ordered crystals, without zero-point energy, spin–orbit coupling, a Hubbard U or long-range dispersion forces.", "caveats": ["Its PAW files were made for PBE, and in tests two programs' LDA formation energies typically differed by 0.01 eV per atom, and by 0.02 in oxides."]}, "values": {"volume_Å3_per_atom": 10.9, "density_g_per_cm3": 6.54, "formation_energy_eV_per_atom": -0.677, "band_gap_eV": 0.0, "magnetic_order": "none"}, "structure": {"cell": {"a": 2.794}, "sites": [["Co", "1a", 0, 0, 0], ["Al", "1b", 0.5, 0.5, 0.5]], "relaxed_in": "LDA", "starting_structure": "a calculated one from the Open Quantum Materials Database", "before_relaxation": {"space_group": "Pm-3m", "cell": {"a": 2.82}, "sites": [["Co", "1a", 0, 0, 0], ["Al", "1b", 0.5, 0.5, 0.5]]}}, "notes_on_the_results": {"notes": ["Relaxed CoAl: space group Pm-3m, 2 atoms in the primitive cell, 10.90 Å³ per atom, 6.54 g/cm³", "Neighbours: Co has 8 Al at 2.42 Å and 6 Co at 2.79 Å. Al has 8 Co at 2.42 Å and 6 Al at 2.79 Å.", "Formation energy: −0.677 eV per atom, from ferromagnetic hcp Co (space group P6_3/mmc) and fcc Al (space group Fm-3m).", "Magnetism: no moments. No lower state came from starting with parallel or opposed spins.", "Band gap (LDA): none, so it is a metal. The density of states at the Fermi level, averaged over about 0.1 eV, is 0.34 per eV per atom."]}, "run_times": {"this_calculation": ["LDA single point, 9 runs: from 3 s (2 atoms, 500 k-points, spin-polarised) to 6 s (4 atoms, 1,458 k-points, spin-polarised, light settings) on 4 vCPUs (AMD EPYC), summing to 38 s.", "LDA relaxation, 2 runs (2 atoms, 4 steps): 5 s (4,394 k-points) and 7 s (9,826 k-points) on 4 vCPUs (AMD EPYC).", "LDA single point with band energies (2 atoms, 2,048 k-points, bands at 338 k-points): 4 s on 4 vCPUs (AMD EPYC).", "Together these used 3.6 vCPU-minutes."]}}